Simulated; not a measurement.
{"material": "amorphous La₀.₇Al₀.₃O₁.₅ on InSb", "family": "amorphous insulators on silicon, germanium and other cubic channels", "design": {"channel": "InSb", "host": "La", "guest": "Al", "share": 0.3, "nitrogen": 0}, "what": "one periodic stack of amorphous La₀.₇Al₀.₃O₁.₅ and InSb(001), with two interfaces", "formula": "Al21In48La49O117Sb40", "method": "A stack is periodic, with two abrupt interfaces on InSb(001), and has no native oxide, interlayer, hydrogen or fixed charge. Both of the channel's faces end in In. The insulator has just enough extra anions to take the electrons of the faces' cut bonds. The insulator was melted and quenched between the faces by the learned potential PET-MAD, with every mass set to 25 u, under restraints that keep the channel whole, its back bonds free of anions, the anions apart and the film unpolarised. Then r²SCAN relaxed it for up to about eight steps at one k-point, with the channel's inner planes held, and lined up the two sides by the potentials at their atoms. The insulator's edges are medians over 6 cells of the glass alone, which PET-MAD quenched and r²SCAN relaxed. They are from PBE0 with 1/ε∞ of exact exchange, in one snapshot of PET-MAD's zero-point and 300 K vibrations. The channel's edges are HSE06's at r²SCAN's lattice, with the valence edge raised as spin–orbit coupling raises r²SCAN's. The code is our DFT code, but for the channel's lattice and spin–orbit shift and the glass's ε∞, which are VASP's.", "check_against_measurements": {"summary": "This method failed its check, against internal photoemission from one group on 12 channels and photoemission from seven groups on silicon. Between channels, a change in the insulator's conduction edge over the channel's valence edge was 0.68 eV off (root mean square), where 0.5 was allowed and predicting no change gives 0.70. A change of insulator was 0.69 eV off for electrons, against 0.64, and 0.87 for holes, against 0.92. Without silica, both were about twice as far off as predicting no change. Against internal photoemission, the conduction edges of insulators other than silica lay 0.5 eV too low on silicon, on average, and 0.5 eV too high on germanium. Barriers for holes were 0.7 eV too high on average, and Al₂O₃'s and HfO₂'s on silicon 0.9 to 2.3 eV too high. Nine of the alloy channels weren't compared, SiGe among them. The channel's gap, which the barrier for electrons subtracts, is unchecked, as are the density, the permittivity and the bonds.", "properties": {}}, "caveats": ["The potential feels no long-range field, and it sets where the ions near the interface end up, and so the interface's dipole. Melting eight pairs again in r²SCAN moved their mean barriers by up to 0.7 eV, and the standard errors leave that out.", "A stack has a gap if r²SCAN gives it over 0.3 eV at its one k-point. The others are averaged in, and the mean is unsound if they are the majority.", "By our own rule, a cell is partly crystallised if its cations' strongest Bragg peak is over half a perfect crystal's. Glassy ones have 0.15 to 0.4 of it, and some lie between.", "The hybrid's gaps of these glasses can miss those of real films by about 2 eV either way. Silica's is 9.9 eV against a measured 8.9 (Afanas'ev and Stesmans, 2000)."], "caution": "Some of these results are doubtful; see the notes after them.", "this_stack": {"electron_barrier_ev": 3.401, "hole_barrier_ev": 2.089, "r2scan_gap_at_one_k_point_ev": 0.405}, "mean_of_all_stacks": {"electron_barrier_ev": 3.241, "hole_barrier_ev": 2.249, "percent_with_a_gap": 100.0}, "partly_crystallised": false, "strongest_bragg_peak_of_the_cations": 0.213, "mean_atom_of_the_channel_faces": {"bonds_to_insulator_anions": 2.062, "bonds_to_insulator_cations": 0.125, "bonds_along_the_face": 0.125, "share_with_under_four_bonds": 0.125}, "largest_force_left_ev_angstrom": 0.365, "quench_ps": 13.8, "structure_from_learned_potential": {"lattice_angstrom": [[13.113, 0.0, 0.0], [0.0, 13.113, 0.0], [0.0, 0.0, 35.855]], "sites_fractional": [["In", 0.9854, 0.0065, 0.4685], ["In", 0.267, 0.2496, 0.4535], ["In", 0.0088, 0.4687, 0.4592], ["In", 0.2554, 0.7417, 0.4409], ["In", 0.5295, 0.0233, 0.4498], ["In", 0.732, 0.2353, 0.4578], ["In", 0.4682, 0.4675, 0.4509], ["In", 0.6855, 0.6272, 0.4732], ["Sb", 0.1338, 0.366, 0.4095], ["Sb", 0.3762, 0.1171, 0.4078], ["Sb", 0.1125, 0.8823, 0.415], ["Sb", 0.3858, 0.617, 0.4018], ["Sb", 0.6279, 0.3753, 0.4108], ["Sb", 0.8745, 0.1218, 0.4144], ["Sb", 0.6434, 0.8604, 0.4191], ["Sb", 0.8753, 0.6134, 0.4192], ["In", 0.9974, 0.2469, 0.3665], ["In", 0.244, 0.9935, 0.3654], ["In", 0.9916, 0.7412, 0.3686], ["In", 0.2461, 0.4961, 0.3629], ["In", 0.5005, 0.2508, 0.3654], ["In", 0.7463, 0.9943, 0.3682], ["In", 0.5149, 0.7648, 0.3658], ["In", 0.7562, 0.5057, 0.3667], ["Sb", 0.125, 0.125, 0.32], ["Sb", 0.375, 0.375, 0.32], ["Sb", 0.125, 0.625, 0.32], ["Sb", 0.375, 0.875, 0.32], ["Sb", 0.625, 0.125, 0.32], ["Sb", 0.875, 0.375, 0.32], ["Sb", 0.625, 0.625, 0.32], ["Sb", 0.875, 0.875, 0.32], ["In", 0.0, 0.0, 0.2743], ["In", 0.25, 0.25, 0.2743], ["In", 0.0, 0.5, 0.2743], ["In", 0.25, 0.75, 0.2743], ["In", 0.5, 0.0, 0.2743], ["In", 0.75, 0.25, 0.2743], ["In", 0.5, 0.5, 0.2743], ["In", 0.75, 0.75, 0.2743], ["Sb", 0.125, 0.375, 0.2286], ["Sb", 0.375, 0.125, 0.2286], ["Sb", 0.125, 0.875, 0.2286], ["Sb", 0.375, 0.625, 0.2286], ["Sb", 0.625, 0.375, 0.2286], ["Sb", 0.875, 0.125, 0.2286], ["Sb", 0.625, 0.875, 0.2286], ["Sb", 0.875, 0.625, 0.2286], ["In", 0.0, 0.25, 0.1829], ["In", 0.25, 0.0, 0.1829], ["In", 0.0, 0.75, 0.1829], ["In", 0.25, 0.5, 0.1829], ["In", 0.5, 0.25, 0.1829], ["In", 0.75, 0.0, 0.1829], ["In", 0.5, 0.75, 0.1829], ["In", 0.75, 0.5, 0.1829], ["Sb", 0.125, 0.125, 0.1371], ["Sb", 0.375, 0.375, 0.1371], ["Sb", 0.125, 0.625, 0.1371], ["Sb", 0.375, 0.875, 0.1371], ["Sb", 0.625, 0.125, 0.1371], ["Sb", 0.875, 0.375, 0.1371], ["Sb", 0.625, 0.625, 0.1371], ["Sb", 0.875, 0.875, 0.1371], ["In", 0.0022, 0.9987, 0.0915], ["In", 0.2593, 0.2443, 0.091], ["In", 0.0008, 0.4974, 0.0924], ["In", 0.2484, 0.7562, 0.0887], ["In", 0.4908, 0.0073, 0.0914], ["In", 0.7457, 0.2538, 0.0912], ["In", 0.5045, 0.4945, 0.0904], ["In", 0.7539, 0.7439, 0.0934], ["Sb", 0.1468, 0.3944, 0.0482], ["Sb", 0.3518, 0.1023, 0.041], ["Sb", 0.1159, 0.8774, 0.0396], ["Sb", 0.3863, 0.6314, 0.0432], ["Sb", 0.6217, 0.3712, 0.0416], ["Sb", 0.8878, 0.1377, 0.0477], ["Sb", 0.6131, 0.8562, 0.0489], ["Sb", 0.8603, 0.6052, 0.0475], ["In", 0.0476, 0.258, 0.0032], ["In", 0.2015, 0.9985, 0.9804], ["In", 0.9881, 0.728, 0.0054], ["In", 0.2292, 0.5517, 0.9983], ["In", 0.4665, 0.2464, 0.0024], ["In", 0.7479, 0.9977, 0.0214], ["In", 0.5416, 0.705, 0.9947], ["In", 0.7588, 0.4924, 0.9882], ["O", 0.7077, 0.0106, 0.966], ["O", 0.4328, 0.8959, 0.6524], ["O", 0.4159, 0.8851, 0.5737], ["O", 0.2071, 0.9645, 0.6873], ["O", 0.5264, 0.7205, 0.8625], ["La", 0.9144, 0.9881, 0.5593], ["O", 0.4149, 0.696, 0.5497], ["O", 0.7308, 0.6097, 0.7342], ["O", 0.8167, 0.6692, 0.8], ["O", 0.9385, 0.0874, 0.6717], ["La", 0.9602, 0.909, 0.7581], ["O", 0.2094, 0.9602, 0.5592], ["O", 0.6705, 0.0591, 0.8435], ["Al", 0.8178, 0.2961, 0.7772], ["Al", 0.4363, 0.9698, 0.6111], ["La", 0.7827, 0.4096, 0.8726], ["La", 0.2601, 0.3734, 0.9247], ["O", 0.9376, 0.5983, 0.5861], ["La", 0.9003, 0.4715, 0.6307], ["La", 0.3006, 0.0207, 0.8885], ["O", 0.2756, 0.0944, 0.8294], ["O", 0.8282, 0.6541, 0.647], ["Al", 0.1398, 0.6501, 0.9317], ["Al", 0.6145, 0.4197, 0.7928], ["O", 0.7324, 0.3981, 0.769], ["La", 0.7448, 0.6547, 0.5834], ["La", 0.0646, 0.2486, 0.5393], ["O", 0.0974, 0.3554, 0.9499], ["La", 0.4412, 0.255, 0.7104], ["Al", 0.8374, 0.9986, 0.677], ["La", 0.5193, 0.9796, 0.9561], ["O", 0.4461, 0.7243, 0.6908], ["La", 0.6524, 0.6731, 0.9048], ["O", 0.7862, 0.6085, 0.5197], ["O", 0.0289, 0.9263, 0.606], ["O", 0.1415, 0.3212, 0.716], ["Al", 0.5296, 0.8445, 0.7622], ["O", 0.4469, 0.1928, 0.5487], ["La", 0.5773, 0.9073, 0.8539], ["O", 0.833, 0.8907, 0.6483], ["O", 0.9303, 0.0169, 0.8069], ["O", 0.7619, 0.4665, 0.5892], ["La", 0.3043, 0.2723, 0.8373], ["O", 0.7228, 0.3887, 0.945], ["La", 0.5688, 0.1852, 0.8686], ["O", 0.908, 0.4993, 0.9584], ["Al", 0.4232, 0.5922, 0.6972], ["Al", 0.5122, 0.4275, 0.859], ["O", 0.87, 0.1468, 0.6009], ["O", 0.2203, 0.9372, 0.7632], ["O", 0.4543, 0.9756, 0.4985], ["O", 0.607, 0.7506, 0.7817], ["Al", 0.9672, 0.3857, 0.9409], ["Al", 0.224, 0.5425, 0.8346], ["O", 0.6378, 0.2541, 0.5967], ["O", 0.3123, 0.6433, 0.8472], ["O", 0.576, 0.2942, 0.6725], ["La", 0.7585, 0.1976, 0.9505], ["La", 0.0515, 0.1602, 0.9182], ["La", 0.4594, 0.6507, 0.8068], ["La", 0.0226, 0.3512, 0.8322], ["O", 0.3737, 0.3538, 0.4702], ["La", 0.7732, 0.758, 0.692], ["O", 0.0662, 0.0723, 0.7427], ["La", 0.1042, 0.0678, 0.8129], ["O", 0.8181, 0.6033, 0.896], ["O", 0.9734, 0.3851, 0.5754], ["Al", 0.0587, 0.691, 0.7123], ["O", 0.2979, 0.7205, 0.4943], ["O", 0.144, 0.5096, 0.6317], ["O", 0.5508, 0.0383, 0.6058], ["O", 0.2643, 0.5364, 0.5371], ["Al", 0.1056, 0.8723, 0.8951], ["Al", 0.912, 0.6143, 0.9313], ["O", 0.736, 0.0143, 0.5542], ["O", 0.4124, 0.5531, 0.7442], ["La", 0.8887, 0.5291, 0.7641], ["O", 0.1826, 0.7667, 0.9118], ["O", 0.5073, 0.1138, 0.7358], ["O", 0.3298, 0.2625, 0.6588], ["La", 0.67, 0.0539, 0.7389], ["O", 0.1225, 0.1366, 0.9791], ["La", 0.6459, 0.4548, 0.7079], ["O", 0.4534, 0.5311, 0.5022], ["O", 0.7201, 0.0676, 0.674], ["La", 0.3971, 0.0512, 0.7833], ["O", 0.6309, 0.5896, 0.9688], ["Al", 0.1885, 0.0309, 0.7289], ["O", 0.0926, 0.1685, 0.6139], ["Al", 0.6966, 0.6524, 0.7802], ["O", 0.9439, 0.3608, 0.8938], ["O", 0.1121, 0.6536, 0.9809], ["La", 0.3698, 0.7377, 0.8993], ["La", 0.8396, 0.1137, 0.8499], ["O", 0.0304, 0.5628, 0.7248], ["La", 0.9739, 0.7627, 0.6194], ["O", 0.5826, 0.5936, 0.5951], ["O", 0.9806, 0.3469, 0.4953], ["O", 0.5762, 0.885, 0.7191], ["O", 0.5142, 0.787, 0.9454], ["La", 0.8476, 0.8985, 0.9248], ["O", 0.2675, 0.5009, 0.79], ["Al", 0.2146, 0.2593, 0.7501], ["O", 0.1947, 0.3465, 0.5731], ["O", 0.8561, 0.8055, 0.572], ["O", 0.3429, 0.0665, 0.6063], ["O", 0.2795, 0.7006, 0.6164], ["La", 0.4585, 0.2097, 0.6139], ["La", 0.5137, 0.8243, 0.5228], ["O", 0.44, 0.3772, 0.5919], ["O", 0.5248, 0.3851, 0.7577], ["O", 0.386, 0.8783, 0.8662], ["Al", 0.5243, 0.8316, 0.6793], ["O", 0.9458, 0.8869, 0.5014], ["O", 0.9774, 0.8388, 0.8892], ["La", 0.2419, 0.7898, 0.5587], ["La", 0.1943, 0.5043, 0.7328], ["O", 0.2691, 0.139, 0.7383], ["La", 0.6895, 0.9238, 0.6062], ["La", 0.9537, 0.6765, 0.8456], ["La", 0.1719, 0.0097, 0.622], ["La", 0.9426, 0.7181, 0.5202], ["O", 0.0296, 0.6129, 0.9082], ["O", 0.155, 0.2541, 0.7941], ["O", 0.7312, 0.2351, 0.8911], ["La", 0.4696, 0.7092, 0.6106], ["O", 0.1622, 0.9193, 0.8536], ["O", 0.9613, 0.288, 0.6573], ["O", 0.9381, 0.3503, 0.7639], ["O", 0.7115, 0.8421, 0.8929], ["O", 0.6172, 0.7947, 0.5697], ["La", 0.2852, 0.8122, 0.7086], ["O", 0.8855, 0.0766, 0.9147], ["O", 0.9154, 0.4917, 0.8265], ["La", 0.5914, 0.4339, 0.6141], ["O", 0.9503, 0.7661, 0.7146], ["O", 0.6173, 0.363, 0.8375], ["Al", 0.3582, 0.6125, 0.5176], ["O", 0.4537, 0.1871, 0.8196], ["O", 0.1315, 0.9811, 0.9247], ["O", 0.3247, 0.3385, 0.7549], ["O", 0.292, 0.5814, 0.6834], ["O", 0.0242, 0.1755, 0.8545], ["O", 0.248, 0.5649, 0.9384], ["O", 0.2324, 0.2105, 0.5083], ["La", 0.3317, 0.0668, 0.5342], ["O", 0.1707, 0.7125, 0.7408], ["O", 0.6229, 0.7902, 0.6506], ["O", 0.442, 0.4598, 0.8197], ["O", 0.7592, 0.4049, 0.6658], ["La", 0.1803, 0.3266, 0.6367], ["O", 0.8392, 0.2802, 0.825], ["O", 0.8929, 0.7292, 0.9576], ["La", 0.1912, 0.7824, 0.8062], ["La", 0.5451, 0.4086, 0.9449], ["O", 0.2069, 0.4274, 0.8605], ["O", 0.5712, 0.5104, 0.8906], ["O", 0.8157, 0.9445, 0.7225], ["La", 0.6383, 0.1547, 0.5414], ["O", 0.5466, 0.9528, 0.7902], ["O", 0.5665, 0.2153, 0.9567], ["O", 0.402, 0.8015, 0.7662], ["O", 0.3438, 0.9833, 0.9543], ["O", 0.025, 0.7982, 0.8015], ["O", 0.0018, 0.0953, 0.5158], ["O", 0.6234, 0.1286, 0.4748], ["O", 0.0172, 0.559, 0.5059], ["O", 0.6203, 0.5536, 0.7993], ["O", 0.115, 0.6175, 0.826], ["Al", 0.2086, 0.6213, 0.6462], ["Al", 0.9675, 0.17, 0.6322], ["La", 0.9774, 0.2216, 0.719], ["O", 0.9237, 0.2727, 0.9648], ["O", 0.4431, 0.3439, 0.8878], ["La", 0.3495, 0.3692, 0.5375], ["La", 0.1019, 0.5259, 0.5639], ["O", 0.2379, 0.2107, 0.8963], ["O", 0.5162, 0.5261, 0.6724], ["O", 0.5041, 0.0314, 0.8981], ["O", 0.7992, 0.1928, 0.747], ["Al", 0.3988, 0.4418, 0.7728], ["O", 0.1169, 0.7038, 0.6677], ["La", 0.7405, 0.2275, 0.6452], ["O", 0.3885, 0.3633, 0.9723], ["O", 0.0849, 0.7215, 0.5621], ["O", 0.7435, 0.2865, 0.5119], ["La", 0.8454, 0.4256, 0.5331]]}, "structure_after_r2scan": {"lattice_angstrom": [[13.113, 0.0, 0.0], [0.0, 13.113, 0.0], [0.0, 0.0, 35.855]], "sites_fractional": [["In", 0.9888, 0.0026, 0.4689], ["In", 0.2651, 0.2548, 0.4543], ["In", 0.0094, 0.4832, 0.4625], ["In", 0.2385, 0.7317, 0.444], ["In", 0.5315, 0.0208, 0.4493], ["In", 0.7343, 0.2328, 0.4592], ["In", 0.4554, 0.4715, 0.4428], ["In", 0.6596, 0.5811, 0.4766], ["Sb", 0.1222, 0.3669, 0.4111], ["Sb", 0.3737, 0.1177, 0.409], ["Sb", 0.1098, 0.8811, 0.4153], ["Sb", 0.3673, 0.6202, 0.398], ["Sb", 0.6289, 0.3741, 0.412], ["Sb", 0.8734, 0.1184, 0.4151], ["Sb", 0.6445, 0.8548, 0.4193], ["Sb", 0.8566, 0.6025, 0.4206], ["In", 0.9926, 0.2426, 0.3667], ["In", 0.244, 0.9927, 0.3656], ["In", 0.9872, 0.7429, 0.3694], ["In", 0.2358, 0.4867, 0.3618], ["In", 0.4976, 0.2479, 0.3655], ["In", 0.7453, 0.9933, 0.3689], ["In", 0.5128, 0.7636, 0.3668], ["In", 0.7491, 0.4987, 0.3648], ["Sb", 0.125, 0.125, 0.32], ["Sb", 0.375, 0.375, 0.32], ["Sb", 0.125, 0.625, 0.32], ["Sb", 0.375, 0.875, 0.32], ["Sb", 0.625, 0.125, 0.32], ["Sb", 0.875, 0.375, 0.32], ["Sb", 0.625, 0.625, 0.32], ["Sb", 0.875, 0.875, 0.32], ["In", 0.0, 0.0, 0.2743], ["In", 0.25, 0.25, 0.2743], ["In", 0.0, 0.5, 0.2743], ["In", 0.25, 0.75, 0.2743], ["In", 0.5, 0.0, 0.2743], ["In", 0.75, 0.25, 0.2743], ["In", 0.5, 0.5, 0.2743], ["In", 0.75, 0.75, 0.2743], ["Sb", 0.125, 0.375, 0.2286], ["Sb", 0.375, 0.125, 0.2286], ["Sb", 0.125, 0.875, 0.2286], ["Sb", 0.375, 0.625, 0.2286], ["Sb", 0.625, 0.375, 0.2286], ["Sb", 0.875, 0.125, 0.2286], ["Sb", 0.625, 0.875, 0.2286], ["Sb", 0.875, 0.625, 0.2286], ["In", 0.0, 0.25, 0.1829], ["In", 0.25, 0.0, 0.1829], ["In", 0.0, 0.75, 0.1829], ["In", 0.25, 0.5, 0.1829], ["In", 0.5, 0.25, 0.1829], ["In", 0.75, 0.0, 0.1829], ["In", 0.5, 0.75, 0.1829], ["In", 0.75, 0.5, 0.1829], ["Sb", 0.125, 0.125, 0.1371], ["Sb", 0.375, 0.375, 0.1371], ["Sb", 0.125, 0.625, 0.1371], ["Sb", 0.375, 0.875, 0.1371], ["Sb", 0.625, 0.125, 0.1371], ["Sb", 0.875, 0.375, 0.1371], ["Sb", 0.625, 0.625, 0.1371], ["Sb", 0.875, 0.875, 0.1371], ["In", 0.0017, 0.9995, 0.0909], ["In", 0.2572, 0.2472, 0.0912], ["In", 0.9994, 0.4995, 0.0926], ["In", 0.246, 0.7595, 0.0882], ["In", 0.492, 0.0062, 0.0906], ["In", 0.7468, 0.2521, 0.091], ["In", 0.5029, 0.4961, 0.0907], ["In", 0.7507, 0.7475, 0.0927], ["Sb", 0.1497, 0.4019, 0.0489], ["Sb", 0.3537, 0.1084, 0.0419], ["Sb", 0.1202, 0.8839, 0.0385], ["Sb", 0.3857, 0.6331, 0.0439], ["Sb", 0.6275, 0.3778, 0.0436], ["Sb", 0.8932, 0.1427, 0.0472], ["Sb", 0.6151, 0.8594, 0.0459], ["Sb", 0.8633, 0.611, 0.0477], ["In", 0.0564, 0.2662, 0.0024], ["In", 0.2118, 0.0095, 0.9789], ["In", 0.9924, 0.7325, 0.0051], ["In", 0.232, 0.5554, 0.9969], ["In", 0.4693, 0.2606, 0.0068], ["In", 0.7527, 0.0029, 0.0202], ["In", 0.5419, 0.6995, 0.9943], ["In", 0.7656, 0.4967, 0.9892], ["O", 0.7188, 0.0204, 0.9648], ["O", 0.4723, 0.8895, 0.6449], ["O", 0.4108, 0.877, 0.5701], ["O", 0.2231, 0.967, 0.6869], ["O", 0.5334, 0.7249, 0.862], ["La", 0.9244, 0.9937, 0.5598], ["O", 0.4237, 0.6872, 0.5482], ["O", 0.7406, 0.623, 0.7336], ["O", 0.83, 0.6818, 0.7984], ["O", 0.937, 0.1072, 0.6679], ["La", 0.9669, 0.9189, 0.7577], ["O", 0.2095, 0.9541, 0.5576], ["O", 0.6848, 0.0626, 0.8408], ["Al", 0.8264, 0.3058, 0.7769], ["Al", 0.4474, 0.9625, 0.605], ["La", 0.79, 0.4213, 0.871], ["La", 0.2675, 0.38, 0.9231], ["O", 0.919, 0.584, 0.5706], ["La", 0.9218, 0.4747, 0.6362], ["La", 0.3104, 0.0286, 0.8861], ["O", 0.288, 0.1036, 0.828], ["O", 0.8524, 0.6544, 0.6472], ["Al", 0.1457, 0.659, 0.9314], ["Al", 0.624, 0.4343, 0.7905], ["O", 0.7426, 0.4089, 0.7679], ["La", 0.7437, 0.6518, 0.5902], ["La", 0.0562, 0.2485, 0.5454], ["O", 0.1059, 0.3664, 0.9507], ["La", 0.456, 0.2696, 0.7093], ["Al", 0.8427, 0.0115, 0.6749], ["La", 0.5279, 0.0316, 0.9542], ["O", 0.4519, 0.7217, 0.6865], ["La", 0.6545, 0.678, 0.9056], ["O", 0.7531, 0.587, 0.5215], ["O", 0.0337, 0.934, 0.6082], ["O", 0.154, 0.3321, 0.7148], ["Al", 0.5476, 0.8534, 0.7597], ["O", 0.4415, 0.1916, 0.5478], ["La", 0.5867, 0.913, 0.8514], ["O", 0.8395, 0.9013, 0.6473], ["O", 0.943, 0.028, 0.8064], ["O", 0.7618, 0.4538, 0.6032], ["La", 0.3129, 0.2817, 0.8343], ["O", 0.7314, 0.3871, 0.9491], ["La", 0.5815, 0.1935, 0.8594], ["O", 0.9138, 0.507, 0.9587], ["Al", 0.4257, 0.5902, 0.695], ["Al", 0.5238, 0.4343, 0.8571], ["O", 0.9125, 0.1684, 0.5917], ["O", 0.2319, 0.9459, 0.7628], ["O", 0.4613, 0.9768, 0.4988], ["O", 0.6211, 0.7655, 0.7844], ["Al", 0.9754, 0.3947, 0.9409], ["Al", 0.2323, 0.5494, 0.8339], ["O", 0.6365, 0.2528, 0.5953], ["O", 0.3198, 0.6519, 0.8444], ["O", 0.6002, 0.3094, 0.6717], ["La", 0.7741, 0.2025, 0.9481], ["La", 0.0618, 0.1694, 0.9169], ["La", 0.4702, 0.6624, 0.8055], ["La", 0.0315, 0.3608, 0.8321], ["O", 0.3746, 0.3622, 0.4692], ["La", 0.7881, 0.7674, 0.6927], ["O", 0.0738, 0.0768, 0.7395], ["La", 0.1159, 0.0783, 0.811], ["O", 0.8233, 0.6101, 0.8961], ["O", 0.976, 0.3872, 0.5822], ["Al", 0.0698, 0.6998, 0.7116], ["O", 0.3181, 0.7274, 0.4921], ["O", 0.1359, 0.5207, 0.6271], ["O", 0.5555, 0.0348, 0.5939], ["O", 0.2832, 0.5293, 0.5267], ["Al", 0.1127, 0.8821, 0.8953], ["Al", 0.9168, 0.6214, 0.9312], ["O", 0.7503, 0.0224, 0.5579], ["O", 0.4061, 0.5631, 0.7428], ["La", 0.8974, 0.5371, 0.763], ["O", 0.1884, 0.7756, 0.9117], ["O", 0.5151, 0.1209, 0.7305], ["O", 0.3436, 0.2657, 0.659], ["La", 0.679, 0.066, 0.7374], ["O", 0.1322, 0.1462, 0.9791], ["La", 0.6684, 0.4613, 0.7057], ["O", 0.4923, 0.5664, 0.4897], ["O", 0.7263, 0.0802, 0.67], ["La", 0.4053, 0.0581, 0.7795], ["O", 0.6368, 0.5865, 0.9703], ["Al", 0.1979, 0.0366, 0.7275], ["O", 0.118, 0.1714, 0.6148], ["Al", 0.7086, 0.6653, 0.78], ["O", 0.9507, 0.3681, 0.894], ["O", 0.1183, 0.6612, 0.9809], ["La", 0.3765, 0.7467, 0.8976], ["La", 0.8514, 0.1227, 0.848], ["O", 0.0378, 0.5721, 0.7234], ["La", 0.983, 0.7728, 0.6211], ["O", 0.5816, 0.5878, 0.594], ["O", 0.9892, 0.3832, 0.5061], ["O", 0.5985, 0.8744, 0.7154], ["O", 0.5101, 0.7561, 0.9428], ["La", 0.8521, 0.9056, 0.9236], ["O", 0.2733, 0.4969, 0.7908], ["Al", 0.2262, 0.2674, 0.7484], ["O", 0.1893, 0.3543, 0.571], ["O", 0.8557, 0.8054, 0.5748], ["O", 0.3517, 0.0565, 0.605], ["O", 0.2821, 0.6998, 0.6129], ["La", 0.46, 0.2011, 0.6127], ["La", 0.516, 0.8207, 0.5214], ["O", 0.4258, 0.3708, 0.5922], ["O", 0.535, 0.404, 0.7549], ["O", 0.3976, 0.8876, 0.8623], ["Al", 0.5453, 0.8174, 0.6764], ["O", 0.9452, 0.8855, 0.5024], ["O", 0.9849, 0.8472, 0.8896], ["La", 0.2413, 0.7835, 0.5556], ["La", 0.2029, 0.5119, 0.7332], ["O", 0.2761, 0.1456, 0.737], ["La", 0.6947, 0.9206, 0.6056], ["La", 0.962, 0.6836, 0.845], ["La", 0.1832, 0.0084, 0.6224], ["La", 0.9337, 0.7173, 0.5231], ["O", 0.035, 0.621, 0.9087], ["O", 0.1636, 0.2626, 0.7921], ["O", 0.7308, 0.2471, 0.8907], ["La", 0.4688, 0.7089, 0.6089], ["O", 0.1705, 0.929, 0.854], ["O", 0.0021, 0.2987, 0.6561], ["O", 0.9483, 0.3579, 0.7643], ["O", 0.7137, 0.8491, 0.8933], ["O", 0.6183, 0.7937, 0.5691], ["La", 0.2988, 0.8174, 0.7107], ["O", 0.893, 0.0859, 0.9136], ["O", 0.9207, 0.5006, 0.8265], ["La", 0.5737, 0.4309, 0.6149], ["O", 0.9643, 0.7788, 0.7129], ["O", 0.6269, 0.3716, 0.8339], ["Al", 0.3766, 0.6135, 0.5125], ["O", 0.4616, 0.2003, 0.8125], ["O", 0.1391, 0.99, 0.925], ["O", 0.3377, 0.3435, 0.7542], ["O", 0.2965, 0.5744, 0.6787], ["O", 0.0347, 0.1851, 0.8534], ["O", 0.2528, 0.5727, 0.9381], ["O", 0.2338, 0.2109, 0.5082], ["La", 0.3304, 0.0614, 0.5324], ["O", 0.1809, 0.7196, 0.7407], ["O", 0.6453, 0.7675, 0.6496], ["O", 0.4543, 0.4724, 0.8182], ["O", 0.8073, 0.3918, 0.6792], ["La", 0.1918, 0.3363, 0.6376], ["O", 0.8459, 0.2911, 0.8249], ["O", 0.8967, 0.7361, 0.9578], ["La", 0.1992, 0.7913, 0.8073], ["La", 0.5573, 0.4045, 0.9425], ["O", 0.2157, 0.4366, 0.8612], ["O", 0.5905, 0.5085, 0.8897], ["O", 0.8247, 0.9578, 0.7205], ["La", 0.6343, 0.1461, 0.5417], ["O", 0.5616, 0.9664, 0.785], ["O", 0.5673, 0.2061, 0.9623], ["O", 0.4193, 0.8123, 0.763], ["O", 0.3539, 0.0009, 0.9532], ["O", 0.0348, 0.8089, 0.8016], ["O", 0.0066, 0.0996, 0.5131], ["O", 0.6264, 0.1249, 0.4736], ["O", 0.052, 0.6004, 0.4962], ["O", 0.6325, 0.5668, 0.7987], ["O", 0.1225, 0.6227, 0.825], ["Al", 0.2107, 0.6242, 0.6437], ["Al", 0.9899, 0.1823, 0.6305], ["La", 0.9864, 0.2354, 0.7176], ["O", 0.9335, 0.2804, 0.9646], ["O", 0.4547, 0.3486, 0.8852], ["La", 0.3413, 0.3565, 0.5373], ["La", 0.1, 0.5222, 0.558], ["O", 0.2421, 0.2211, 0.895], ["O", 0.5191, 0.5186, 0.6732], ["O", 0.5098, 0.0501, 0.8936], ["O", 0.8058, 0.1985, 0.7493], ["Al", 0.4062, 0.4513, 0.7719], ["O", 0.1277, 0.7107, 0.6671], ["La", 0.7517, 0.2421, 0.643], ["O", 0.4, 0.3699, 0.9719], ["O", 0.0807, 0.7188, 0.5653], ["O", 0.7429, 0.2848, 0.5126], ["La", 0.8335, 0.4203, 0.5441]]}, "definitions": "The barrier for holes is the channel's valence edge less the insulator's, and that for electrons is the insulator's conduction edge less the channel's. By our own rule, the glass's valence edge passes over one filled level for every 20 anions, which in oxides usually puts it 0.2 to 0.7 eV under the highest, and with nitrogen can put it further. Its conduction edge passes over up to as many empty levels that are spread over fewer than ten atoms.", "notes_on_the_results": {"caveats": ["The channel has next to no gap in this calculation, and any that the real one has would lower the barrier for electrons."]}, "run_times": ["r²SCAN and HSE06 on the channel's crystal in our DFT code (8 atoms): 59 s on 16 vCPUs (AMD EPYC).", "melt, quench and vibrations of the glass with PET-MAD, 6 runs (100 atoms): 1,392 to 1,941 s each on 4 vCPUs (AMD EPYC).", "r²SCAN relaxation of the glass in our DFT code, 6 runs (100 atoms): 110 to 1,092 s each on 16 vCPUs (AMD EPYC, Intel Xeon).", "levels of the glass in our DFT code, once with HSE06 and twice with dielectric-dependent PBE0, 6 runs (100 atoms): 223 to 820 s each on 16 vCPUs (AMD EPYC, Intel Xeon).", "melt and quench of the insulator on the channel with PET-MAD, 10 runs (275 atoms): 590 to 1,672 s each on 16 vCPUs (AMD EPYC, Intel Xeon).", "r²SCAN relaxation of the stack in our DFT code, 10 runs (275 atoms): 426 to 1,100 s each on 16 vCPUs (AMD EPYC)."]}